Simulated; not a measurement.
{"formula": "NbCr2", "space_group": "Fd-3m", "property": "lattice thermal conductivity", "of": {"temperature_K": 300}, "method": {"name": "the phonons' Boltzmann equation with three-phonon, four-phonon and isotope scattering but none by electrons, and wave-like tunnelling between branches, on forces from r²SCAN", "program": "The DFT code, phono3py 4.13 and FourPhonon 1.3, with our own scripts for the force constants", "known_error": "In our test on six metals, against the lattice's part in published calculations that have the electrons' scattering, three came within 15% and three were about 2 to 4 times too high, and four carbides and nitrides that we checked for their high values were 4 to 9 times too high."}, "notes": ["The conductivity is a mean over directions, for the perfect lattice as it is at 0 K, whether or not that survives to this temperature.", "The force constants were fitted to the forces in 78 randomly displaced supercells, without the long-range forces of Born charges, which need a gap.", "In r²SCAN the crystal has no gap, or one of under 0.1 eV. Heat that electrons carry, which is most of a good metal's, is left out, and so is their scattering of phonons. In our test, InAs, InSb and black phosphorus, whose calculated gaps are under 0.1 eV, came within 13% of their measured conductivities. Cu, TiC and θ-TaN came within 15% of the lattice's part in published calculations that have that scattering, but W was 4 times as high. Al was about 2 to 3.5 times as high as published even without it.", "The strongest bonds set the cubic forces' share, which says little of a loosely held atom.", "The carriers' medians are weighted by the heat that each mode carries, and that of the free path needn't be the product of the other two. These medians follow whichever modes still carry the heat, so more scattering can raise them.", "Branches are counted from the lowest at each wavevector.", "The phonons' mesh has 2,197 wavevectors, and a listed mode's share of the heat is that of all its equivalent wavevectors together. The modes nearest Γ also stand for the longer waves that the mesh misses, so their shares, and those of the lowest frequencies, depend on the mesh.", "Tunnelling between branches is in the conductivity, and is left out of the shares of the heat and of the medians. Tunnelling isn't calculated again for any figure in grains, with one isotope or without four-phonon scattering.", "The grains' walls are taken to scatter every phonon.", "The heat capacity and the diffusivity too are the vibrations' alone.", "The supercells' electrons are smeared by 0.2 eV, which weakens any anomaly that comes from the Fermi surface.", "Wavevectors q are in the reciprocal axes of the conventional cell.", "The remaining notes are on the crystal's structure and ground state.", "r²SCAN puts the magnetic metals Cr, Fe and Co too low in energy beside many of their compounds, so one that has been made can seem unstable, most of all where that element is among its competing phases."], "caution": "Some of these results are doubtful; see the notes after them.", "structure": {"origin_choice": 2, "cell": {"a": 6.914}, "sites": [["Nb", "8a", 0.125, 0.125, 0.125], ["Cr", "16d", 0.5, 0.5, 0.5]], "relaxed_in": "r²SCAN", "starting_structure": "a measured one from the Crystallography Open Database"}, "values": {"conductivity_W_per_m_K": 41, "isotopically_pure_conductivity_W_per_m_K": 42, "conductivity_in_100_nm_grains_W_per_m_K": 23, "lattice_thermal_diffusivity_mm2_per_s": 15, "isochoric_heat_capacity_MJ_per_m3_K": 2.74, "heat_carriers": {"median_free_path_nm": 49, "median_speed_km_per_s": 2.8, "median_lifetime_ps": 19, "percent_of_heat_capacity_that_carries_half_the_heat": 4.4}, "frequency_below_which_heat_is_carried_cm-1": {"50%": 111, "90%": 239}, "percent_of_heat_by_frequency_cm-1": {"0 to 50": 21, "50 to 100": 22, "100 to 150": 22, "150 to 200": 19, "200 to 250": 7, "250 to 300": 6, "over 300": 2}, "percent_of_heat_by_branch": {"1": 20, "2": 20, "3": 25, "4": 4, "5": 3, "6": 5, "7 to 18": 22}, "modes_that_carry_the_most_heat": [{"branch": 3, "at": "q = (1/13, 1/13, 1/13)", "equivalent_wavevectors": 8, "frequency_cm-1": 43, "speed_km_per_s": 6.6, "lifetime_ps": 120, "percent_of_heat": 4.1}, {"branch": 3, "at": "q = (3/13, 1/13, 1/13)", "equivalent_wavevectors": 24, "frequency_cm-1": 79, "speed_km_per_s": 6.1, "lifetime_ps": 45, "percent_of_heat": 3.0}, {"branch": 3, "at": "q = (2/13, 0, 0)", "equivalent_wavevectors": 6, "frequency_cm-1": 48, "speed_km_per_s": 6.3, "lifetime_ps": 130, "percent_of_heat": 3.0}, {"branch": 2, "at": "q = (1/13, 1/13, 1/13)", "equivalent_wavevectors": 8, "frequency_cm-1": 19, "speed_km_per_s": 2.9, "lifetime_ps": 360, "percent_of_heat": 2.5}, {"branch": 1, "at": "q = (1/13, 1/13, 1/13)", "equivalent_wavevectors": 8, "frequency_cm-1": 19, "speed_km_per_s": 2.9, "lifetime_ps": 360, "percent_of_heat": 2.5}, {"branch": 3, "at": "q = (2/13, 2/13, 0)", "equivalent_wavevectors": 12, "frequency_cm-1": 69, "speed_km_per_s": 6.3, "lifetime_ps": 50, "percent_of_heat": 1.9}, {"branch": 3, "at": "q = (3/13, 3/13, 1/13)", "equivalent_wavevectors": 24, "frequency_cm-1": 104, "speed_km_per_s": 5.8, "lifetime_ps": 28, "percent_of_heat": 1.5}, {"branch": 3, "at": "q = (4/13, 2/13, 0)", "equivalent_wavevectors": 24, "frequency_cm-1": 105, "speed_km_per_s": 5.7, "lifetime_ps": 27, "percent_of_heat": 1.3}], "heat_capacity_weighted_anharmonic_linewidth_percent_of_frequency": 0.23, "cubic_forces_at_classical_thermal_displacements_percent_of_harmonic": 9, "four_phonon_percent_of_heat_carrying_phonons_scattering": 4, "tunnelling_percent_of_conductivity": 1}, "ground_state": {"method": "r²SCAN", "program": "dft", "energy_above_hull_meV_per_atom": 151, "magnetic_order": "none"}, "notes_on_the_results": {"notes": ["Its phonons live so long that scattering by electrons, which is left out, may well dominate. So the conductivity may be several times too high, and fall too fast with temperature.", "The conductivity would be 4% higher without four-phonon scattering, and 3% lower in the relaxation-time approximation.", "Our own correction for the longest sound waves, which phono3py's mesh samples poorly, gives 7% of the conductivity.", "A separate calculation of its harmonic spectrum, by frozen waves, found no imaginary mode at its own wavevectors."]}, "run_times": {"this_property": ["Drawing of randomly displaced supercells: 1 s on 4 vCPUs (AMD EPYC).", "r²SCAN single point, 68 runs: from 11 s (18 atoms, 75 k-points) to 68 s (30 atoms, 80 k-points) on 16 vCPUs, summing to 32 min.", "r²SCAN single point, 14 runs (18 atoms): from 36 s to 85 s (both of those: 60 k-points) on 4 vCPUs, summing to 12 min.", "phono3py and FourPhonon, phonon Boltzmann transport with three-phonon scattering and randomly sampled four-phonon processes, after a fit of force constants to given forces (6 atoms, 2,197 three-phonon q-points): 1.7 min on 16 vCPUs (Intel Xeon).", "Together these used 9.9 vCPU-hours."]}}